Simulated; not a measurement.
{"material": "amorphous SiO₂/largely crystalline HfO₂ with an oxide layer of 50% Be and 50% Zr", "family": "dipole layers between amorphous silica and largely crystalline hafnia", "design": {"dopant": "Zr", "codopant": "Be", "share": 50}, "added_cations_1e14_per_cm2": {"Be": 3.63, "Zr": 3.63}, "method": "Learned potentials made this structure. NEP89 quenched the two films, and PET-MAD relaxed them, and then, with every mass set to 25 u, melted the middle of the stack at 5000 K, held it at 3200 K for 4.5 ps, cooled it to 1400 K in 9 ps and then to 100 K, and relaxed it. r²SCAN at 500 eV (PAW, Γ point, dipole correction) then relaxed it for up to 12 steps, towards 0.12 eV/Å. Atoms tagged 0 stayed where the potentials put them, and those tagged 2 moved as one body. The undoped stacks' and crystalline oxides' values were calculated beforehand in the DFT code, with the same PAW files. A threshold shift is the vacuum step of a blank, which is the same stack with a layer of HfO₂, less this stack's.", "check_against_measurements": "This method missed its check: for six elements, differences between mean shifts were 0.32 V off, where 0.25 was allowed and predicting no change gives 0.44. That supports a large change's direction, and not its size. The other quantities are unchecked. No measured shift was compared for Be. No measured shift was compared for Zr.", "limits": "There is no silicon channel, gate metal or fixed charge, and the layer was put at the interface by hand. The potentials have no explicit long-range electrostatics. PET-MAD's energies favour large dipoles more than r²SCAN's do, so it probably exaggerates differences between layers. The slab's free faces can set its gap. The melt's height is fixed by an assumed volume for each oxide, which the added thickness mostly repeats.", "note": "This is one small glass. Its step scatters from glass to glass by 0.6 to 1.2 V, depending on the layer, so only the mean of many is a prediction. A state's shares are as the DFT code divides it among the atoms, and another division would give other shares.", "zero_of_the_shifts": "The blank only adds HfO₂ to HfO₂, which should shift nothing, yet its vacuum step lies 0.26 ± 0.05 V from that of the stack with no layer, for an unknown cause. So the zero of these shifts is unsure by about that much, and those from the blank were mostly more negative than the measured ones.", "threshold_shift_of_all_cells_V": {"mean": 0.034, "standard_error": 0.067, "cells": 128, "mean_from_the_stack_with_no_layer": 0.299}, "r2SCAN": {"vacuum_step_hafnia_less_silica_eV": -0.46, "slab_gap_eV": 4.225, "highest_filled_state_shares": {"O": 0.95, "Si": 0.0, "Hf": 0.04, "Be": 0.0, "Zr": 0.01}, "lowest_empty_state_shares": {"O": 0.41, "Si": 0.01, "Hf": 0.16, "Be": 0.0, "Zr": 0.41}, "threshold_shift_V": -1.18, "largest_force_left_eV_per_angstrom": 0.062, "dopants": {"Be": {"effective_coordination_number": 3.42, "oxygen_bond_angstrom": 1.591, "share_of_its_oxygens_on_Si": 0.45, "share_of_its_oxygens_on_Hf": 0.73}, "Zr": {"effective_coordination_number": 5.72, "oxygen_bond_angstrom": 2.126, "share_of_its_oxygens_on_Si": 0.0, "share_of_its_oxygens_on_Hf": 0.88}}, "Si_O_Si_bridges": 43, "oxygens_on_one_Si": 9, "O_O_bonds": 0}, "HSE06_on_that_structure": {"vacuum_step_hafnia_less_silica_eV": -0.544, "slab_gap_eV": 5.325}, "structure_from_the_learned_potentials": {"cell_angstrom": [10.5, 10.5, 28.0], "elements": "O O Si O Si O Si O O O O Si O Si O O Si O O O O O O Si O O O O Si O O O Si Si Si O O Si O O Si O Si O O Si Si O O Si O Si Si O Si Si O O O O O O O O O O O Si O O Si Si O O Hf Hf O O O Hf Hf O O O O Hf Hf O Hf O Hf Hf O O O O O O O Hf Hf O O O O O O O O O Hf Hf O O O Hf Hf O O Hf O Hf O O O O Hf O Hf Hf O Hf Hf O O O O O Hf O Hf O O O O Be Be O O Zr O Zr O O O Zr O Be O Zr O Be O O", "tags": "00001100111011010101000000110000100001011011001110101111010001100100101011122122111212212221211121221111211112211212122221222111222112221212122111111111111111111111", "positions_angstrom": [[2.664, 7.051, 7.304], [5.564, 3.476, 7.775], [6.219, 0.589, 6.805], [2.446, 10.055, 8.715], [5.694, 2.783, 11.183], [7.714, 10.019, 10.376], [6.163, 3.412, 6.274], [1.375, 8.033, 5.271], [9.506, 7.703, 14.716], [6.759, 6.577, 9.899], [1.942, 0.402, 15.887], [8.824, 4.387, 7.093], [5.768, 8.629, 11.204], [8.201, 3.9, 12.567], [7.292, 1.156, 7.917], [0.907, 5.426, 10.351], [5.41, 6.345, 5.781], [4.181, 7.004, 9.714], [6.736, 7.254, 5.472], [0.171, 10.447, 9.762], [0.376, 8.959, 7.522], [8.032, 5.595, 7.772], [9.531, 3.603, 8.333], [0.558, 3.048, 8.355], [3.46, 4.846, 8.353], [6.916, 9.828, 6.07], [3.174, 2.172, 14.119], [7.071, 3.601, 11.436], [0.179, 8.973, 5.924], [4.008, 6.889, 5.087], [3.392, 2.081, 8.375], [5.607, 4.732, 5.457], [0.607, 4.122, 11.245], [7.649, 8.38, 6.263], [3.836, 6.4, 8.231], [9.908, 4.815, 5.952], [5.872, 1.86, 5.808], [10.172, 1.267, 10.473], [5.21, 6.528, 7.38], [1.156, 8.024, 9.881], [9.808, 1.507, 13.587], [7.77, 8.082, 7.873], [5.467, 7.09, 10.762], [9.333, 6.911, 9.639], [9.162, 8.438, 5.625], [3.307, 0.58, 7.753], [7.946, 6.799, 8.843], [8.129, 8.566, 12.73], [9.586, 4.206, 11.735], [0.934, 4.253, 5.846], [10.286, 1.157, 12.037], [4.21, 3.451, 8.639], [7.423, 0.927, 9.564], [6.089, 1.491, 10.265], [1.03, 9.329, 8.952], [7.064, 9.418, 11.78], [0.987, 2.714, 5.225], [4.614, 3.539, 10.224], [1.383, 4.032, 7.376], [1.86, 5.415, 5.213], [4.829, 0.07, 7.501], [0.684, 2.719, 10.017], [8.76, 1.767, 9.944], [2.594, 0.757, 6.298], [7.766, 3.491, 6.293], [7.641, 5.102, 13.472], [0.278, 0.039, 5.418], [2.464, 6.873, 5.684], [6.581, 0.024, 12.866], [0.528, 1.597, 7.606], [0.166, 6.91, 10.549], [1.073, 1.298, 6.077], [2.146, 0.226, 18.73], [5.085, 2.4, 12.626], [0.621, 0.018, 17.325], [2.408, 8.771, 22.492], [0.938, 8.774, 21.099], [4.2, 7.031, 15.492], [8.909, 8.782, 20.892], [2.41, 1.769, 22.492], [5.861, 10.368, 17.611], [10.214, 1.874, 17.225], [4.805, 6.87, 18.979], [1.262, 0.023, 22.913], [10.024, 3.472, 19.245], [2.409, 5.267, 22.49], [10.326, 3.521, 21.376], [6.504, 10.475, 15.658], [7.663, 5.273, 22.476], [3.707, 7.02, 22.862], [5.072, 7.022, 21.386], [5.739, 3.488, 16.964], [3.706, 0.02, 22.867], [9.875, 5.217, 16.549], [4.679, 10.439, 19.317], [2.199, 3.456, 18.754], [8.909, 1.772, 20.894], [1.581, 8.638, 17.251], [0.941, 5.27, 21.093], [5.07, 0.022, 21.389], [5.973, 6.006, 14.066], [7.477, 0.271, 18.682], [4.268, 4.745, 14.228], [9.394, 9.302, 16.787], [3.655, 8.776, 20.906], [6.646, 7.679, 15.011], [4.261, 8.948, 17.183], [4.72, 1.598, 17.317], [6.437, 5.322, 16.21], [6.184, 8.773, 21.093], [5.073, 3.521, 21.386], [3.476, 1.886, 18.878], [4.802, 3.501, 19.199], [6.187, 1.77, 21.1], [1.693, 7.076, 15.15], [10.328, 7.022, 21.375], [3.059, 8.819, 18.894], [8.96, 7.025, 22.844], [6.516, 0.02, 22.911], [7.662, 8.773, 22.478], [8.912, 5.274, 20.891], [0.524, 3.868, 17.46], [1.262, 3.522, 22.913], [8.958, 0.024, 22.855], [3.658, 1.768, 20.906], [9.986, 10.499, 19.184], [8.633, 8.915, 18.732], [9.794, 7.35, 18.57], [7.664, 1.771, 22.482], [10.324, 0.024, 21.379], [3.707, 3.517, 22.862], [5.284, 0.809, 14.149], [8.804, 1.917, 18.755], [6.187, 5.273, 21.092], [6.517, 3.525, 22.907], [1.265, 7.019, 22.908], [7.394, 2.893, 17.792], [8.957, 3.523, 22.847], [8.096, 9.174, 14.913], [3.658, 5.268, 20.906], [3.169, 5.38, 18.896], [0.94, 1.773, 21.097], [6.518, 7.024, 22.906], [2.274, 7.103, 19.405], [10.379, 7.153, 12.086], [4.434, 3.203, 13.981], [1.926, 2.602, 13.296], [1.683, 5.664, 17.386], [1.716, 3.66, 12.25], [2.802, 5.354, 15.564], [9.256, 0.221, 14.34], [2.938, 8.775, 15.551], [4.158, 5.006, 17.128], [6.88, 8.422, 17.769], [3.968, 9.851, 14.285], [5.6, 6.965, 17.03], [8.61, 2.609, 13.476], [2.012, 1.901, 15.247], [5.548, 2.66, 15.114], [0.012, 7.068, 16.581], [5.346, 6.336, 12.181], [9.421, 7.64, 13.125], [1.909, 3.435, 15.968], [0.721, 2.054, 14.155]]}, "structure_after_r2SCAN": {"cell_angstrom": [10.5, 10.5, 28.0], "elements": "O O Si O Si O Si O O O O Si O Si O O Si O O O O O O Si O O O O Si O O O Si Si Si O O Si O O Si O Si O O Si Si O O Si O Si Si O Si Si O O O O O O O O O O O Si O O Si Si O O Hf Hf O O O Hf Hf O O O O Hf Hf O Hf O Hf Hf O O O O O O O Hf Hf O O O O O O O O O Hf Hf O O O Hf Hf O O Hf O Hf O O O O Hf O Hf Hf O Hf Hf O O O O O Hf O Hf O O O O Be Be O O Zr O Zr O O O Zr O Be O Zr O Be O O", "tags": "00001100111011010101000000110000100001011011001110101111010001100100101011122122111212212221211121221111211112211212122221222111222112221212122111111111111111111111", "positions_angstrom": [[2.664, 7.051, 7.304], [5.564, 3.476, 7.775], [6.219, 0.589, 6.805], [2.446, 10.055, 8.715], [5.683, 2.778, 11.115], [7.693, 10.011, 10.301], [6.163, 3.412, 6.274], [1.375, 8.033, 5.271], [9.319, 7.68, 14.557], [6.724, 6.58, 9.86], [1.739, 0.355, 15.613], [8.824, 4.387, 7.093], [5.7, 8.653, 11.096], [8.155, 3.897, 12.491], [7.292, 1.156, 7.917], [0.862, 5.41, 10.248], [5.41, 6.345, 5.781], [4.129, 7.04, 9.684], [6.736, 7.254, 5.472], [0.141, 10.432, 9.711], [0.376, 8.959, 7.522], [8.032, 5.595, 7.772], [9.531, 3.603, 8.333], [0.558, 3.048, 8.355], [3.46, 4.846, 8.353], [6.916, 9.828, 6.07], [3.082, 2.102, 13.936], [7.048, 3.606, 11.337], [0.179, 8.973, 5.924], [4.008, 6.889, 5.087], [3.392, 2.081, 8.375], [5.607, 4.732, 5.457], [0.57, 4.141, 11.189], [7.649, 8.38, 6.263], [3.836, 6.4, 8.231], [9.908, 4.815, 5.952], [5.872, 1.86, 5.808], [10.15, 1.251, 10.42], [5.21, 6.528, 7.38], [1.164, 8.015, 9.863], [9.723, 1.486, 13.488], [7.77, 8.082, 7.873], [5.423, 7.104, 10.701], [9.313, 6.937, 9.625], [9.162, 8.438, 5.625], [3.307, 0.58, 7.753], [7.933, 6.8, 8.836], [8.079, 8.489, 12.536], [9.555, 4.192, 11.676], [0.934, 4.253, 5.846], [10.238, 1.087, 11.969], [4.21, 3.451, 8.639], [7.414, 0.928, 9.539], [6.065, 1.479, 10.21], [1.033, 9.322, 8.944], [7.018, 9.39, 11.673], [0.987, 2.714, 5.225], [4.595, 3.559, 10.208], [1.383, 4.032, 7.376], [1.86, 5.415, 5.213], [4.829, 0.07, 7.501], [0.672, 2.702, 10.001], [8.742, 1.775, 9.914], [2.594, 0.757, 6.298], [7.766, 3.491, 6.293], [7.588, 5.102, 13.374], [0.278, 0.039, 5.418], [2.464, 6.873, 5.684], [6.578, -0.066, 12.838], [0.528, 1.597, 7.606], [0.16, 6.901, 10.506], [1.073, 1.298, 6.077], [1.828, 0.222, 18.396], [5.049, 2.35, 12.515], [0.324, -0.019, 16.983], [2.06, 8.783, 22.169], [0.589, 8.786, 20.776], [3.99, 7.024, 15.185], [8.56, 8.794, 20.568], [2.062, 1.782, 22.168], [5.568, 10.36, 17.384], [9.948, 1.85, 16.886], [4.409, 6.961, 18.733], [0.914, 0.035, 22.59], [9.722, 3.466, 18.905], [2.061, 5.28, 22.166], [9.977, 3.533, 21.053], [6.32, 10.462, 15.48], [7.314, 5.285, 22.153], [3.359, 7.032, 22.539], [4.724, 7.034, 21.063], [5.453, 3.496, 16.806], [3.358, 0.033, 22.544], [9.618, 5.133, 16.207], [4.333, 10.45, 19.016], [1.886, 3.472, 18.5], [8.56, 1.784, 20.571], [1.289, 8.609, 16.91], [0.592, 5.282, 20.77], [4.722, 0.034, 21.066], [5.871, 5.95, 13.962], [7.177, 0.266, 18.441], [4.128, 4.696, 14.03], [9.058, 9.325, 16.532], [3.306, 8.788, 20.583], [6.464, 7.676, 14.827], [3.973, 8.939, 16.878], [4.416, 1.578, 17.028], [6.181, 5.33, 16.037], [5.836, 8.785, 20.77], [4.725, 3.533, 21.063], [3.132, 1.866, 18.561], [4.502, 3.477, 18.866], [5.838, 1.782, 20.776], [1.492, 7.027, 14.833], [9.979, 7.034, 21.052], [2.738, 8.789, 18.579], [8.611, 7.037, 22.521], [6.168, 0.032, 22.588], [7.313, 8.785, 22.155], [8.564, 5.286, 20.568], [0.261, 3.803, 17.136], [0.914, 3.534, 22.59], [8.609, 0.037, 22.531], [3.31, 1.781, 20.582], [9.702, 10.494, 18.859], [8.327, 8.91, 18.443], [9.487, 7.329, 18.274], [7.316, 1.783, 22.159], [9.976, 0.037, 21.056], [3.358, 3.529, 22.539], [5.132, 0.782, 13.996], [8.54, 1.885, 18.444], [5.838, 5.285, 20.769], [6.169, 3.537, 22.584], [0.916, 7.031, 22.584], [7.114, 2.876, 17.547], [8.609, 3.535, 22.524], [7.889, 9.188, 14.682], [3.31, 5.28, 20.583], [2.795, 5.403, 18.604], [0.592, 1.785, 20.774], [6.17, 7.036, 22.583], [1.881, 7.113, 19.082], [10.386, 7.1, 12.047], [4.331, 3.161, 13.847], [1.846, 2.608, 13.167], [1.388, 5.644, 17.055], [1.705, 3.732, 12.183], [2.607, 5.348, 15.271], [9.208, 0.187, 14.233], [2.685, 8.757, 15.22], [3.894, 5.098, 16.898], [6.543, 8.414, 17.592], [3.816, 9.82, 14.023], [5.28, 6.988, 16.805], [8.513, 2.57, 13.361], [1.906, 1.866, 15.068], [5.405, 2.642, 14.96], [-0.231, 6.982, 16.338], [5.274, 6.319, 12.078], [9.338, 7.593, 13.002], [1.805, 3.382, 15.77], [0.616, 2.106, 14.002]]}, "run_times": ["melt and quench of 2 cells with the learned potential PET-MAD, 64 runs (164 atoms): 2,131 to 5,766 s each on 4 vCPUs (AMD EPYC, Intel Xeon).", "r²SCAN relaxation, 128 runs (164 atoms): 101 to 643 s each on 16 vCPUs (AMD EPYC, Intel Xeon).", "HSE06 single point, 4 runs (164 atoms): 531 to 794 s each on 16 vCPUs (AMD EPYC, Intel Xeon)."]}